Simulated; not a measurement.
{"formula": "Ra(XeF2)5(AsF6)2", "space_group": "Fmmm", "property": "relaxed structure and formation energy", "method": {"name": "r²SCAN", "program": "dft", "known_error": "On oxides and halides in our tests, it missed measured formation enthalpies by 0.07 eV per atom and volumes by 1% on average."}, "notes": ["A learned potential took the relaxation's first steps, and DFT finished it. No distortion of lower symmetry was looked for, except any that an order of spins or orbitals brings, so the crystal may be unstable against one.", "The values with spin–orbit coupling rest on a further run, with no atom moved. All the others leave it out.", "The hull is built from a list of measured and predicted phases of these elements, in the same method. Most of those were relaxed by a learned potential and then loosely by DFT, which in a few left the potential's cell as it was.", "Our list of phases has no other structure of this formula, so none was compared.", "Nearly all the compounds of Ra from which the hull is built are copies of like elements' compounds, so a missing competing phase is likelier than usual.", "Radium has no stable isotope, so this crystal is radioactive.", "The gap of a halide in r²SCAN is typically 25 to 35% too narrow, by our tests."], "structure": {"cell": {"a": 11.953, "b": 13.708, "c": 13.898}, "sites": [["Ra", "4a", 0, 0, 0], ["As", "8e", 0.25, 0.25, 0], ["Xe", "4b", 0, 0, 0.5], ["Xe", "8c", 0, 0.25, 0.25], ["Xe", "8d", 0.25, 0, 0.25], ["F", "8i", 0, 0, 0.3554], ["F", "16m", 0, 0.1218, 0.1787], ["F", "16n", 0.1924, 0, 0.1143], ["F", "16o", 0.1305, 0.1759, 0], ["F", "32p", 0.1895, 0.1779, 0.4115]], "relaxed_in": "r²SCAN", "before_relaxation": {"source": "a guess, made by putting other elements into another crystal's structure, with its cell estimated from like compounds, by learned potentials and a fit to DFT's volumes", "space_group": "Fmmm", "cell": {"a": 11.662, "b": 13.751, "c": 13.847}, "sites": [["Ra", "4a", 0, 0, 0], ["As", "8e", 0.25, 0.25, 0], ["Xe", "4b", 0, 0, 0.5], ["Xe", "8c", 0, 0.25, 0.25], ["Xe", "8d", 0.25, 0, 0.25], ["F", "8i", 0, 0, 0.3539], ["F", "16m", 0, 0.1234, 0.1736], ["F", "16n", 0.1979, 0, 0.1103], ["F", "16o", 0.1325, 0.1703, 0], ["F", "32p", 0.1835, 0.1807, 0.4111]]}}, "values": {"formation_energy_eV_per_atom": -1.686, "energy_above_hull_meV_per_atom": 0, "cohesive_energy_eV_per_atom": 2.57, "band_gap_eV": 3.35, "gap_is_direct": false, "least_direct_gap_eV": 3.5, "density_g_per_cm3": 4.23, "volume_Å3_per_atom": 18.98, "magnetic_order": "none", "formation_energy_with_spin_orbit_eV_per_atom": -1.695, "band_gap_with_spin_orbit_eV": 3.25, "least_direct_gap_with_spin_orbit_eV": 3.38, "dimensions_of_bonding": 3, "is_polar": false, "nearest_neighbours_Å": {"As–F": 1.74, "Xe–F": 2.01, "Ra–F": 2.79}, "neighbours": {"Ra": "12 F (4 at 2.79, 4 at 2.87 and 4 at 2.99 Å) [RaF₁₂ icosahedron]", "As": "6 F (4 at 1.74 and 2 at 1.75 Å) [AsF₆ octahedron]", "Xe1, Xe2 and Xe3": "2 F at 2.01 to 2.02 Å (180° apart)", "F1": "1 Xe at 2.01 Å", "F2 and F3": "1 Xe at 2.01 to 2.02 Å and 1 Ra at 2.79 to 2.99 Å", "F4": "1 As at 1.75 Å and 1 Ra at 2.87 Å", "F5": "1 As at 1.74 Å"}, "lowest_mixture_of_other_formulas": [{"formula": "XeF2", "space_group": "I4/mmm", "share_of_atoms": 0.5, "formation_energy_eV_per_atom": -0.602, "structure_is_from": "the Materials Project"}, {"formula": "Ra(AsF6)2", "space_group": "P1", "share_of_atoms": 0.5, "formation_energy_eV_per_atom": -2.726, "structure_is_by_analogy": true}], "energy_above_that_mixture_meV_per_atom": -22}, "notes_on_the_results": {"notes": ["A label such as Xe1 counts that element's sites, in the structure's order.", "Through its 12 F, Ra shares corners with 4 As. Through its 6 F, As shares corners with 2 Ra. That count leaves out Xe.", "The formation energy is relative to bcc Ra, black As (not its usual form), Xe atoms and F₂ molecules.", "The relaxed crystal is itself among the listed phases, one built by analogy with a form of BaAs₂Xe₅F₂₂.", "No moments survive from a start with parallel spins.", "The band gap is indirect, from Γ to the zone-boundary point k = (0, 0, 1). The least direct gap lies at the zone-boundary point k = (0, 1, 0). Here k is in the reciprocal axes of the conventional cell."]}, "run_times": {"relaxation_and_ground_state": ["The learned potential PET-MAD, first guess at the structure, which DFT may not use (30 atoms): 15 s on 4 vCPUs (Intel Xeon).", "r²SCAN single point, 2 runs (30 atoms, 16 k-points): 54 s and 87 s (spin-polarised) on 4 vCPUs (Intel Xeon).", "r²SCAN relaxation, 2 runs (30 atoms): 61 s (4×4×4 k-mesh, 2 steps) and 2.5 min (16 k-points, 14 steps) on 16 vCPUs (Intel Xeon).", "r²SCAN single point with band energies, 2 runs (30 atoms, 16 k-points): 35 s (bands at 40 k-points) and 46 s (bands at 48 k-points) on 16 vCPUs (Intel Xeon).", "r²SCAN+SOC single point with band energies (30 atoms, 16 k-points, bands at 10 k-points): 3.2 min on 16 vCPUs (Intel Xeon).", "Together these used 2.3 vCPU-hours."]}}